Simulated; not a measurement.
{"series": "Core levels after adsorption of the compounds MH3 on hydroxylated monoclinic HfO₂(-111), with 2.3 terminal OH and 2.3 bridging OH per nm²", "what_changes": "the central atom M", "about": "These values are gathered from the members' own records, and the series may have further members that aren't given here. A pair of members is compared in the methods that have both. The methods disagree on it if two put it in opposite orders, each by more than any stated margin, and it's otherwise too close to tell if one is within that margin. Signs are counted likewise. A percentage is null where the mean size is within the margin. Agreement between methods doesn't show that they're right.", "quantities": [{"quantity": "shift of the named atom's line from the free molecule's, in eV", "methods_and_checks": ["Plane-wave PAW DFT in VASP 6.6.1, as the difference of total energies with and without a core hole, corrected on a surface for the hole's periodic images. Each functional takes the same structure, which r²SCAN+rVV10 in our DFT code relaxed, mostly from a learned potential's proposal. Each element's binding energies are tied to one measured line, so the functionals' agreement on their size shows little, and it's their changes between members that test them. The runs have a frozen core, and on our test molecules r²SCAN's 2p shifts of Al, Si, P and S were on average 6 to 7% larger than all-electron PySCF's, by up to 0.6 eV, and some metals' were off by as large a share or more. A small shift whose initial- and final-state parts nearly cancel can be off by a larger one. A member with unlike atoms of an element gives the sort that its note names. Unless the quantity names an element, that atom can be of another element from one member to the next, as the one that binds comes first. Outside metals each face has its own zero, its vacuum level, so a change of binding energy between faces includes that of their potentials, and spectra wouldn't show it as it stands. Members can differ in their site and coverage, and their own records have the known errors."], "members": [{"member": "BH3", "note": "1s of B in BH3, bonded to 3 H, and to O of the surface; counted from free BH3's B bonded to 3 H; its sort is unchecked against measurements", "r²SCAN": -3.21, "HSE06": -3.18, "PBEsol": -3.42}, {"member": "PH3", "note": "2p3/2 of P in PH3, bonded to 3 H, and to Hf of the surface; counted from free PH3's P bonded to 3 H; its sort is unchecked against measurements", "r²SCAN": -0.66, "HSE06": -0.61, "PBEsol": -0.75}, {"member": "AsH3", "note": "3d5/2 of As in AsH3, bonded to 3 H, and to Hf of the surface; counted from free AsH3's As bonded to 3 H; its sort is unchecked against measurements", "r²SCAN": -0.8, "HSE06": -0.74, "PBEsol": -0.88}], "agreement": {"margin": 0.1, "all methods": {"on_each_member's_sign": {"agree": 3, "disagree": 0}, "on_each_pair's_order": {"agree": 3, "disagree": 0}}, "HSE06 against r²SCAN": {"on_each_member's_sign": {"agree": 3, "disagree": 0}, "on_each_pair's_order": {"agree": 3, "disagree": 0}, "mean_difference": 0.0467, "mean_absolute_difference_as_percent_of_the_mean_size": 3.0, "mean_absolute_difference_in_changes_between_members_as_percent_of_their_mean_size": 1.2}, "PBEsol against r²SCAN": {"on_each_member's_sign": {"agree": 3, "disagree": 0}, "on_each_pair's_order": {"agree": 3, "disagree": 0}, "mean_difference": -0.127, "mean_absolute_difference_as_percent_of_the_mean_size": 8.1, "mean_absolute_difference_in_changes_between_members_as_percent_of_their_mean_size": 5.1}}}, {"quantity": "shift from the substrate's own line, of a surface atom that the species has changed, in eV", "methods_and_checks": ["Plane-wave PAW DFT in VASP 6.6.1, as the difference of total energies with and without a core hole, corrected on a surface for the hole's periodic images. Each functional takes the same structure, which r²SCAN+rVV10 in our DFT code relaxed, mostly from a learned potential's proposal. Each element's binding energies are tied to one measured line, so the functionals' agreement on their size shows little, and it's their changes between members that test them. The runs have a frozen core, and on our test molecules r²SCAN's 2p shifts of Al, Si, P and S were on average 6 to 7% larger than all-electron PySCF's, by up to 0.6 eV, and some metals' were off by as large a share or more. A small shift whose initial- and final-state parts nearly cancel can be off by a larger one. A member with unlike atoms of an element gives the sort that its note names. Unless the quantity names an element, that atom can be of another element from one member to the next, as the one that binds comes first. Outside metals each face has its own zero, its vacuum level, so a change of binding energy between faces includes that of their potentials, and spectra wouldn't show it as it stands. Members can differ in their site and coverage, and their own records have the known errors."], "members": [{"member": "BH3", "note": "1s of surface O bonded to 3 Hf, and to B of the species; its sort is unchecked against measurements", "r²SCAN": 1.32, "HSE06": 1.34, "PBEsol": 1.29}, {"member": "PH3", "note": "4f7/2 of surface Hf bonded to 6 O, and to P of the species; its sort is unchecked against measurements", "r²SCAN": 0.09, "HSE06": 0.09, "PBEsol": 0.09}, {"member": "AsH3", "note": "4f7/2 of surface Hf bonded to 6 O, and to As of the species; its sort is unchecked against measurements", "r²SCAN": 0.1, "HSE06": 0.1, "PBEsol": 0.1}], "agreement": {"margin": 0.1, "all methods": {"on_each_member's_sign": {"agree": 1, "disagree": 0, "too_close_to_tell": 2}, "on_each_pair's_order": {"agree": 2, "disagree": 0, "too_close_to_tell": 1}}, "HSE06 against r²SCAN": {"on_each_member's_sign": {"agree": 1, "disagree": 0, "too_close_to_tell": 2}, "on_each_pair's_order": {"agree": 2, "disagree": 0, "too_close_to_tell": 1}, "mean_difference": 0.00667, "mean_absolute_difference_as_percent_of_the_mean_size": 1.3, "mean_absolute_difference_in_changes_between_members_as_percent_of_their_mean_size": 1.6}, "PBEsol against r²SCAN": {"on_each_member's_sign": {"agree": 1, "disagree": 0, "too_close_to_tell": 2}, "on_each_pair's_order": {"agree": 2, "disagree": 0, "too_close_to_tell": 1}, "mean_difference": -0.01, "mean_absolute_difference_as_percent_of_the_mean_size": 2.0, "mean_absolute_difference_in_changes_between_members_as_percent_of_their_mean_size": 2.4}}}]}